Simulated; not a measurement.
{"material": "amorphous Al₈₃Hf₁₇ oxynitride with 43% N", "nominal_atomic_percent": {"Al": 36.02, "Hf": 7.38, "N": 24.34, "O": 32.27}, "how_its_cells_were_made": "The learned potential PET-MAD-S 1.6 cooled 6 melts of about 100 atoms (starting temperature 3500 to 4100 K) at 76 to 90 K/ps, with its pressure corrected to DFT's, to 45% of their starting temperature, and then to 300 K in a few ps. VASP, in r²SCAN+rVV10 without spin, then relaxed each glass's atoms and volume at 0 K. Springs kept the hot anions from pairing. So fast a quench leaves more disorder than a real glass has, and the composition may really crystallise or unmix.", "cells": 6, "density": {"method": "The volume that VASP's r²SCAN+rVV10 gave after the learned potential's quench.", "known_error": "It was 4% from the measured density (root mean square) in 45 oxide glasses and dense films.", "g_per_cm3": 4.57}, "thermal_conductivity": {"method": "Calculated by the harmonic theory of Allen and Feldman, in r²SCAN+rVV10 without spin, by our plane-wave PAW DFT code. That relaxed each cell's atoms again at its volume, to 0.003 eV/Å, and found its force constants by perturbation theory, at 500 eV and Γ. They were interpolated to 4×4×4 wavevectors, with the long-ranged forces of the Born charges. A mode's diffusivity sums its couplings to the others by the heat flux, and we gave that sum's delta function a Gaussian's standard deviation of 1.4 to 1.6 meV, which is four spacings of the lower half of the modes. The modes have Bose–Einstein statistics, and the structure is frozen at every temperature. Anharmonicity, the long free paths of sound waves, any electrons' heat and a film's interfaces are left out.", "known_error": "It usually reads low, and it failed its check on films. For about 55 bulk oxide glasses at room temperature, it gave a median 0.8 of the measured value, and 0.65 to 1.1 for eight in ten. About a quarter of those were measured as diffusivities, which we multiplied by our own heat capacities. For 19 oxide and nitride films the median was 0.8 too, but that range was 0.5 to 1.6, and it predicted the changes between one laboratory's films no better than assuming none. In–Zn and In–Ga–Zn oxides read 0.45 to 0.75, and no oxide of Hf or Zr could be checked. Other temperatures are nearly unchecked, and the cold values can be much lower still, as Si₃N₄'s was at 100 K.", "numerical_tests": "In tests on three to fourteen oxide cells each, other k-points, a higher cutoff or HSE06 moved the value at 300 K by under 2%. Twice the atoms moved Al₂O₃'s by 2%, and SiO₂'s by −1 ± 8%. VASP's force constants, with our own sum, agreed within 3% in two cells.", "cautions": ["Some of these results are doubtful; see the notes after them."], "at_300_k_w_per_m_k": 1.1, "its_standard_error_over_the_cells": 0.03, "by_cell_at_300_k_w_per_m_k": {"1": 1.14, "2": 1.1, "3": 0.998, "4": 1.12, "5": 1.06, "6": 1.18}, "thermal_diffusivity_at_300_k_mm2_per_s": 0.462, "by_temperature_w_per_m_k": {"100 K": 0.402, "150 K": 0.648, "200 K": 0.843, "250 K": 0.99, "300 K": 1.1, "400 K": 1.24, "500 K": 1.32, "600 K": 1.37}, "notes_on_the_results": {"cautions": ["In cell 3, the Bragg reflections are near or over our limit for a glass, so there may be some crystalline order."]}}, "minimum_thermal_conductivity": {"method": "Cahill and Pohl's formula, for comparison, with the speeds of sound from Voigt's averages of VASP's r²SCAN+rVV10 elastic constants. For those a learned potential proposed how the ions follow a strain.", "known_error": "For about 75 oxides and nitrides, the value at 300 K was a median 1.0 times the measured one, and 0.7 to 1.6 for eight in ten. Such cells' Young's moduli average about a fifth under the measured ones, so the speeds are probably a tenth low.", "longitudinal_and_transverse_speeds_km_per_s": [7.18, 3.95], "at_300_k_w_per_m_k": 1.3, "at_high_temperature_w_per_m_k": 1.7}, "thermodynamics": {"method": "Our harmonic sums over the same r²SCAN+rVV10 modes of our DFT code, at constant volume.", "known_error": "They weren't checked against measurements. They leave out anharmonicity, expansion, the glass transition and the configurational entropy.", "heat_capacity_j_per_g_k": {"100 K": 0.157, "150 K": 0.269, "200 K": 0.37, "250 K": 0.454, "300 K": 0.52, "400 K": 0.611, "500 K": 0.665, "600 K": 0.7}, "vibrational_entropy_at_300_k_j_per_k_and_mole_of_atoms": 14.0, "zero_point_energy_mev_per_atom": 88.1}, "vibrations": {"method": "Our sums over the same harmonic r²SCAN+rVV10 modes and Allen–Feldman diffusivities of our DFT code, with the cells pooled. A participation ratio is 1 where all atoms share a mode's energy equally.", "known_error": "They weren't checked against measurements. In four cells of various glasses, VASP's wavenumbers agreed within about 5 cm⁻¹ (root mean square). So small a cell describes the lowest band poorly, and overstates a localised mode's participation ratio.", "columns": ["per cent of the modes", "their mean diffusivity in mm²/s", "per cent of the conductivity at 300 K", "their mean participation ratio at Γ", "per cent of the infrared intensity at Γ, by the Born charges of every cell"], "by_wavenumber_per_cm": {"0 to 100": [4.0, 0.729, 9.5, 0.1, 0.6], "100 to 200": [10.8, 0.498, 16.9, 0.31, 2.2], "200 to 300": [14.0, 0.569, 23.3, 0.46, 4.5], "300 to 400": [13.8, 0.533, 19.4, 0.46, 7.3], "400 to 500": [12.1, 0.452, 12.4, 0.42, 10.4], "500 to 600": [12.2, 0.341, 8.0, 0.38, 18.0], "600 to 700": [11.9, 0.265, 4.9, 0.32, 28.0], "700 to 800": [10.3, 0.251, 3.2, 0.27, 17.9], "800 to 900": [7.9, 0.262, 2.0, 0.21, 8.3], "900 to 1000": [2.9, 0.188, 0.4, 0.1, 2.6], "1000 to 1100": [0.2, 0.038, 0.0, 0.02, 0.2]}}, "dielectric_response": {"method": "Perturbation theory in r²SCAN+rVV10 by our DFT code, on a shifted 2×2×2 mesh, with the ions' part from the harmonic modes at Γ. One soft mode can dominate that part in a cell, so these are medians over every cell.", "known_error": "These weren't themselves checked against measurements. In 356 oxide cells both constants were a median 2% above those of a method in VASP, whose static constant erred by about 25% against measured oxides. That one was 1.6 to 1.8 times too high for five of nine films with much La or Zr, and only 0.4 to 0.6 of the four highest measured constants, those of Nb₂O₅, SrTa₂O₆, LaLuO₃ and a bismuth borate.", "electronic_dielectric_constant": 3.84, "static_dielectric_constant": 11.6, "mean_born_charges_e": {"Al": 2.71, "Hf": 4.38, "N": -2.48, "O": -2.15}}, "run_times": ["r²SCAN+rVV10 relaxation, perturbation theory with a field and Allen–Feldman sums in our DFT code, 6 runs (97 to 104 atoms): 380 to 540 s each on 16 vCPUs (AMD EPYC, Intel Xeon)."]}